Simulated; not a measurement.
{"formula": "AgInBr4", "space_group": "P-42c", "property": "band gap", "method": {"name": "HSE06, without phonons or spin–orbit coupling, but for the values that name the coupling", "program": "dft", "known_error": "In our tests on 80 compounds of Cu or Ag, HSE06 missed the measured gap by 0.35 eV on average, and was usually too narrow."}, "structure": {"cell": {"a": 5.808, "c": 11.74}, "sites": [["Ag", "2e", 0, 0, 0], ["In", "2b", 0.5, 0, 0.25], ["Br", "8n", 0.2717, 0.263, 0.6289]], "relaxed_in": "r²SCAN+rVV10", "starting_structure": "a calculated one, made by putting other elements into a structure from the Materials Project or the Crystallography Open Database and relaxing it with the learned potential PET-OMat"}, "values": {"band_gap_eV": 3.31, "gap_type": "direct", "valence_top_at": "Γ", "conduction_bottom_at": "Γ", "least_direct_gap_eV": 3.31, "band_gap_with_spin_orbit_eV": 3.22}, "ground_state": {"method": "r²SCAN+rVV10", "program": "dft", "energy_above_hull_meV_per_atom": 61, "band_gap_eV": 2.46, "magnetic_order": "none"}, "notes_on_the_results": {"notes": ["The gap with spin–orbit coupling is HSE06's, less the 0.09 eV that the coupling takes from the gap in r²SCAN on this structure."]}, "run_times": {"this_property": ["HSE06 single point (12 atoms, 32 k-points): 16 s on 16 vCPUs (AMD EPYC).", "r²SCAN single point, 2 runs (12 atoms): 12 s (32 k-points) and 18 s (100 k-points) on 4 vCPUs (Intel Xeon).", "r²SCAN single point with band energies, 2 runs (12 atoms, 32 k-points): 13 s (bands at 4 k-points) and 18 s (bands at 24 k-points) on 4 vCPUs (Intel Xeon).", "r²SCAN+SOC single point with band energies (12 atoms, 32 k-points, with a search for the band edges over many further k-points): 47 s on 16 vCPUs (AMD EPYC).", "Together these used 21 vCPU-minutes.", "Of these, the runs added for a study of the band edges with spin–orbit coupling (methods run: r²SCAN, r²SCAN+SOC) used 17 vCPU-minutes.", "A calculation may also rest on runs that weren't added for it."]}}